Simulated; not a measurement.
{"property": "migration barrier of a dopant or an impurity", "host": "In2O3", "host_structure": "bixbyite", "guest": "Cl", "defect": "interstitial Cl", "charge": -1, "unpaired_electrons": 0, "choice_of_charge": "A rough first look in r²SCAN tried the charges +1 and −1. This one was taken as the lowest of those over part of the gap. It needn't be the stable one at a given Fermi level.", "definition": "The highest point of the lowest path that was found on which the guest can travel without end in at least one direction, counted from the defect's lowest form (a form is a relaxed local minimum), at a fixed charge and spin. As for diffusion in equilibrium, the path needn't pass through that form, though a guest that starts there has to get out of it first. The guest may take a host atom's site while that atom stays beside it (within 3.3 Å for the lowest form, unless the path has a lower one, and about 4.7 Å on the way, or 0.3 Å more in the larger cell). It leaves out the energy to form the defect, and any trapping at others.", "method": "Plane-wave PAW DFT in our DFT code, on the host's r²SCAN lattice, with the supercell fixed and all atoms free. Forms were relaxed from many starts and joined by climbing-image elastic bands, in r²SCAN at 420 eV, in 80 sites with one mean-value k-point. The search then went on from its low forms and hops in 320 sites with one mean-value k-point. In all it took 107 relaxations and 54 bands in r²SCAN. r²SCAN's barrier is from single points on the deciding structures, at 520 eV with 2×2×2 k-points. HSE06's adds to each of those the change from r²SCAN to HSE06 in the 80-site cell, where both relaxed the forms and the bands. HSE06 had no search of its own. The barrier has no spin polarisation. Single points at 420 eV, with the searches' k-points, then tested the lowest form and the highest saddle against r²SCAN's triplet and, if that lay under 2.5 eV above, against a start with opposite spins. Warnings about magnetism can come from those. A charged cell has a uniform background, and no correction, which would nearly cancel in a barrier. There is no zero-point, thermal, spin–orbit or added dispersion term.", "known_errors": "Against measured barriers of interstitials, r²SCAN missed 13 in covalent semiconductors, mostly silicon, by 0.11 eV on average (at worst 0.75 too low); 5 of H, Li and He in TiO₂, SnO₂ and In₂O₃ by 0.42 eV on average (at worst 1.15 too low); and 10 loosely measured ones, most in nitrides, by 0.43 eV on average (at worst 1.15 too low). HSE06 did about as well. None was of a halogen or in HfO₂, ZrO₂ or Al₂O₃, and a measured barrier can include trapping or be along a harder direction. The search can miss a lower form or path. A second one, with other random starts and twice the effort, moved 3 of 97 barriers by over 0.1 eV. VASP, on the same structures, came within 0.02 eV of 18 r²SCAN barriers of closed-shell defects in hosts with a gap, on average, and 0.11 at worst.", "migration_barrier_eV": {"r2SCAN": 1.9, "HSE06": 2.02}, "r2SCAN_barrier_is_for_travel": "in all three dimensions", "directions": {"about": "These are r²SCAN's as relaxed, and those by extent count from form A. Directions and planes are in the conventional cell, and stand for their equivalents, which together may span more dimensions than one path does. All but the lowest had a lighter search, and so are upper bounds.", "r2SCAN_barriers_by_extent_of_travel_eV": {"in all three dimensions": 1.89}}, "path": {"about": "Structures and energies here are r²SCAN's as relaxed, before the final single points, and energies count from form A. A letter stands for all of a form's copies by symmetry, and a hop may be taken either way. Up to five of the lowest forms are listed, with those on the path. Other atoms than those named may lie well off their sites.", "forms": {"A": {"r2SCAN_energy_eV": 0.0, "is": "Cl between the sites. Nearest to the guest are 3 In at 2.46 Å, 3 O at 2.62 Å, 3 O at 2.90 Å and 1 In at 2.98 Å."}, "B": {"r2SCAN_energy_eV": 0.33, "is": "Cl 0.7 Å from a site of O, with a displaced O atom 2.7 Å from it. Nearest to the guest are 3 In at 2.35 to 2.55 Å, 6 O at 2.69 to 2.93 Å and 1 In at 2.92 Å."}, "C": {"r2SCAN_energy_eV": 0.47, "is": "Cl 0.7 Å from a site of O, with a displaced O atom 2.7 Å from it. Nearest to the guest are 2 In at 2.37 to 2.41 Å, 2 In at 2.62 to 2.82 Å and 4 O at 2.74 to 2.94 Å."}, "D": {"r2SCAN_energy_eV": 2.07, "is": "Cl between the sites. Nearest to the guest are 2 O at 1.83 Å."}, "E": {"r2SCAN_energy_eV": 2.07, "is": "Cl between the sites. Nearest to the guest are 1 O at 1.82 Å and 1 O at 2.07 Å."}}, "hops": [{"hop": 1, "between": ["A", "C"], "largest_moves": "O by 1.9 Å and Cl by 1.4 Å", "r2SCAN_energies_along_it_eV": [0.0, 0.09, 0.53, 0.96, 0.73, 0.54, 0.47]}, {"hop": 2, "between": ["B", "C"], "largest_moves": "O by 2.5 Å, O by 2.3 Å and Cl by 1.4 Å", "r2SCAN_energies_along_it_eV": [0.33, 0.68, 1.16, 1.64, 1.89, 1.57, 1.08, 0.82, 0.69, 0.47], "is_the_highest": true}, {"hop": 3, "between": ["B", "A"], "largest_moves": "Cl by 2.2 Å and O by 2.1 Å", "r2SCAN_energies_along_it_eV": [0.33, 0.45, 0.61, 0.82, 0.71, 0.63, 0.53, 0.38, 0.08, 0.0]}], "a_sequence_of_hops_that_repeats": [1, 2, 3], "at_the_highest_saddle": "Nearest to the guest are 4 In at 2.44 to 2.63 Å and 6 O at 2.77 to 3.01 Å."}, "r2SCAN_as_relaxed_by_sites_in_the_supercell_eV": {"80": 1.88, "320": 1.89, "80, for the larger cell's form and saddle": 1.88}, "structures": {"about": "The cells are the host's r²SCAN ones. The atoms are those within 4.5 Å of the guest, in Å from it, as r²SCAN relaxed them. The saddle needn't lie beside the lowest form.", "space_group": "Ia-3 (206)", "conventional_cell_ang": [[10.157, 0.0, 0.0], [0.0, 10.157, 0.0], [0.0, 0.0, 10.157]], "supercell_ang": [[-10.157, 10.157, 10.157], [10.157, -10.157, 10.157], [10.157, 10.157, -10.157]], "lowest_form": ["Cl 0.00 0.00 0.00", "In 0.93 -1.98 -1.12", "In 1.12 0.93 1.98", "In -1.98 1.12 -0.92", "O -0.25 2.31 1.22", "O 2.31 -1.22 0.24", "O -1.22 -0.24 -2.31", "O -0.33 -2.85 0.43", "O -2.85 -0.42 0.33", "O -0.43 -0.32 2.85", "In -1.72 -1.72 1.72", "O 1.89 -0.43 -2.39", "O 2.39 1.89 0.43", "O -0.43 2.39 -1.89", "In 3.31 0.35 -0.74", "In 0.35 0.74 -3.31", "In 0.74 3.31 -0.35", "O -0.40 -3.18 -2.36", "O 2.36 -0.40 3.18", "O -3.18 2.36 0.40", "In -1.82 -1.82 -3.42", "In 3.42 -1.81 1.82", "In -1.82 3.42 1.82", "In -1.77 -3.98 -0.77", "In 0.77 -1.77 3.98", "In -3.98 0.78 1.77"], "highest_saddle": ["Cl 0.00 0.00 0.00", "In 1.82 0.76 1.45", "In -1.15 0.84 -2.00", "In -0.70 -1.99 1.40", "In 1.63 -1.52 -1.40", "O -2.66 0.41 -0.63", "O 0.64 -0.64 2.68", "O 0.22 -0.70 -2.89", "O 2.91 -0.69 0.24", "O 0.60 -2.94 -0.18", "O -1.26 2.62 -0.81", "O 0.32 2.17 2.23", "O -2.16 -0.77 2.28", "O 2.53 2.08 -0.16", "O 0.68 2.08 -2.63", "In -0.95 0.74 3.39", "O -2.18 -2.92 0.24", "In -1.22 3.31 1.14", "In -3.55 0.61 1.16", "O -2.63 -0.72 -2.85", "O 3.01 -0.27 -2.54", "O -2.48 2.04 2.46", "In 1.44 3.57 -1.30", "In -3.44 -1.92 -1.32", "In 4.09 0.76 -1.00", "In 1.59 0.71 -3.93", "O 0.21 -3.46 2.60", "O 3.15 1.81 2.63"]}, "warnings_in_any_run_including_those_set_aside": {"cutoff_below_recommended": "The cutoff of 420 eV is below the recommended 500 eV.", "neb_end_point": "The last end point is at least 0.313 eV higher than another geometry on the same side of the energy maximum, so the barrier from this end point is underestimated.", "lost_moment": "An atom or the cell lost its initial magnetic moment."}, "run_times": ["a first look at one charge, with several r²SCAN relaxations side by side, in our DFT code (81 atoms): 320 s on 16 vCPUs (AMD EPYC).", "a stretch of the search, which is many r²SCAN relaxations and elastic bands, in our DFT code (81 atoms): 4,411 s on 16 vCPUs (AMD EPYC).", "r²SCAN single point, in our DFT code, 2 runs (81 atoms): 17 to 31 s each on 16 vCPUs (AMD EPYC).", "a stretch of the search, which is many r²SCAN relaxations and elastic bands, in our DFT code, 2 runs (321 atoms): 5,691 to 6,230 s each on 32 vCPUs (AMD EPYC).", "r²SCAN single point, at the higher cutoff and on the finer mesh, in our DFT code, 2 runs (321 atoms): 510 to 537 s each on 16 vCPUs (AMD EPYC).", "relaxations in r²SCAN and then in HSE06, in our DFT code (81 atoms): 115 s on 16 vCPUs (AMD EPYC).", "elastic bands in r²SCAN and then in HSE06, with their ends' relaxations, in our DFT code (81 atoms): 363 s on 16 vCPUs (AMD EPYC).", "HSE06 single point, in our DFT code (81 atoms): 72 s on 16 vCPUs (AMD EPYC).", "r²SCAN single points that test a closed shell against spin-polarised states, in our DFT code (321 atoms): 705 s on 32 vCPUs (AMD EPYC).", "r²SCAN and HSE06 single points that test a closed shell against spin-polarised states, in our DFT code, 2 runs (81 atoms): 333 to 375 s each on 16 vCPUs (AMD EPYC)."]}